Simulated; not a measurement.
{"formula": "CeRhAsO", "space_group": "P4/nmm", "property": "magnetic ground state among collinear orders", "method": {"name": "r²SCAN", "program": "dft", "known_error": "On compounds of Ce, Yb and the actinides in our tests, it told rightly whether a magnet has a net moment or is an antiferromagnet in 29 of 41, and gave moments to 30 of 43 that have no magnetic order. Its competing phases and elements may have used any of our builds. Put on one zero, their energies agreed within 0.13 meV per atom in nine of ten, but about one magnetic run in fifty ended in another state."}, "notes": ["The moments are spins alone, and a site's is that within a sphere whose radius is about 0.4 of its atom's shortest bond.", "r²SCAN leaves the 4f electron of trivalent Ce at the Fermi level, which can make an insulator a metal. A partly filled 4f shell has several states in r²SCAN, and a calculation can end in one that is up to 0.1 eV per atom above the lowest.", "r²SCAN can give a metal moments that are too large, or that the real one lacks, and can choose the wrong order.", "The moment on Ce is the spin alone, without the orbital moment, which opposes the spin and is usually larger."], "caution": "Some of these results are doubtful; see the notes after them.", "values": {"magnetic_order": "antiferromagnetic", "kind_of_order_is_decided_in_this_method": true, "net_moment_μB_per_formula_unit": 0.0, "site_moments_μB": {"Ce": [0.8, -0.8]}, "list_of_orders": [{"order": "the ground state's order (spins opposed in half of the Ce–Ce pairs at 3.74 Å, half at 4.04 Å and half at 6.76 Å)", "energy_meV_per_magnetic_atom": -33}, {"order": "parallel spins with another filling of the orbitals", "energy_meV_per_magnetic_atom": -30}, {"order": "spins opposed in half of the Ce–Ce pairs at 3.74 Å, all at 4.04 Å and half at 6.76 Å", "energy_meV_per_magnetic_atom": -29}, {"order": "spins opposed in all of the Ce–Ce pairs at 3.74 Å, none at 4.04 Å and all at 6.76 Å", "energy_meV_per_magnetic_atom": -2.3}, {"order": "parallel spins", "energy_meV_per_magnetic_atom": 0}]}, "structure": {"origin_choice": 2, "cell": {"a": 4.037, "c": 8.533}, "sites": [["Ce", "2c", 0.25, 0.25, 0.3588], ["Rh", "2a", 0.75, 0.25, 0], ["As", "2c", 0.25, 0.25, 0.8384], ["O", "2b", 0.75, 0.25, 0.5]], "relaxed_in": "r²SCAN", "starting_structure": "a calculated one, made by putting other elements into a structure from the Materials Project or the Crystallography Open Database and relaxing it with the learned potential PET-OMat"}, "ground_state": {"method": "r²SCAN", "program": "dft", "energy_above_hull_meV_per_atom": 0}, "notes_on_the_results": {"notes": ["By their coarse meshes of k-points, the list's energies can be several meV off.", "Spins are opposed in half of the Ce–Ce pairs at 3.74 Å and in half at 4.04 Å. The spins form alternating (102) layers, 2.9 Å apart.", "This is the lowest state found from 14 collinear starts. The list's distances and energies, per Ce, are from rougher runs with fewer k-points, on one structure close to the final one. With the two compared states relaxed and with the full k-points, this state lies 30 meV per Ce below parallel spins. The list leaves out further states, from +1.6 up.", "In its magnetic order, a distortion strains the crystal by up to 0.4%, which is averaged out in the structure that is given."]}}